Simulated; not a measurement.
{"material": "amorphous SiO₂/largely crystalline HfO₂ with an oxide layer of 75% Ge and 25% Ba", "family": "dipole layers between amorphous silica and largely crystalline hafnia", "design": {"dopant": "Ba", "codopant": "Ge", "share": 75}, "added_cations_1e14_per_cm2": {"Ba": 1.81, "Ge": 5.44}, "method": "Learned potentials made this structure. NEP89 quenched the two films, and PET-MAD relaxed them, and then, with every mass set to 25 u, melted the middle of the stack at 5000 K, held it at 3200 K for 4.5 ps, cooled it to 1400 K in 9 ps and then to 100 K, and relaxed it. r²SCAN at 500 eV (PAW, Γ point, dipole correction) then relaxed it for up to 12 steps, towards 0.12 eV/Å. Atoms tagged 0 stayed where the potentials put them, and those tagged 2 moved as one body. The undoped stacks' and crystalline oxides' values were calculated beforehand in the DFT code, with the same PAW files. A threshold shift is the vacuum step of a blank, which is the same stack with a layer of HfO₂, less this stack's.", "check_against_measurements": "This method missed its check: for six elements, differences between mean shifts were 0.32 V off, where 0.25 was allowed and predicting no change gives 0.44. That supports a large change's direction, and not its size. The other quantities are unchecked. No measured shift was compared for Ba. No measured shift was compared for Ge.", "limits": "There is no silicon channel, gate metal or fixed charge, and the layer was put at the interface by hand. The potentials have no explicit long-range electrostatics. PET-MAD's energies favour large dipoles more than r²SCAN's do, so it probably exaggerates differences between layers. The slab's free faces can set its gap. The melt's height is fixed by an assumed volume for each oxide, which the added thickness mostly repeats.", "note": "This is one small glass. Its step scatters from glass to glass by 0.6 to 1.2 V, depending on the layer, so only the mean of many is a prediction. A state's shares are as the DFT code divides it among the atoms, and another division would give other shares.", "zero_of_the_shifts": "The blank only adds HfO₂ to HfO₂, which should shift nothing, yet its vacuum step lies 0.26 ± 0.05 V from that of the stack with no layer, for an unknown cause. So the zero of these shifts is unsure by about that much, and those from the blank were mostly more negative than the measured ones.", "threshold_shift_of_all_cells_V": {"mean": -0.513, "standard_error": 0.077, "cells": 126, "mean_from_the_stack_with_no_layer": -0.243}, "r2SCAN": {"vacuum_step_hafnia_less_silica_eV": -2.001, "slab_gap_eV": 3.423, "highest_filled_state_shares": {"Si": 0.04, "O": 0.92, "Hf": 0.0, "Ge": 0.0, "Ba": 0.04}, "lowest_empty_state_shares": {"Si": 0.02, "O": 0.59, "Hf": 0.14, "Ge": 0.25, "Ba": 0.01}, "threshold_shift_V": 0.16, "largest_force_left_eV_per_angstrom": 0.1, "dopants": {"Ba": {"effective_coordination_number": 6.34, "oxygen_bond_angstrom": 2.723, "share_of_its_oxygens_on_Si": 0.6, "share_of_its_oxygens_on_Hf": 0.47}, "Ge": {"effective_coordination_number": 3.94, "oxygen_bond_angstrom": 1.759, "share_of_its_oxygens_on_Si": 0.33, "share_of_its_oxygens_on_Hf": 0.52}}, "Si_O_Si_bridges": 44, "oxygens_on_one_Si": 9, "O_O_bonds": 0}, "structure_from_the_learned_potentials": {"cell_angstrom": [10.5, 10.5, 29.0], "elements": "Si O O O O Si Si O O O Si O Si O O Si Si O Si Si O O O O O O O Si O O Si O O O O O O O Si O Si Si O O Si O Si O O O O Si O O O O Si O O O Si O O Si O O Si O O Si Si Si O O O O Hf O O Hf Hf O O O O O Hf O O O O O Hf O O O Hf O O O O O O Hf O O Hf Hf Hf O O O O O Hf O O Hf Hf Hf O O Hf O O Hf O O O O Hf Hf O O Hf O Hf O Hf Hf O Hf Hf O Ge O Ge O O O O O Ge O O Ba O Ge O Ge O Ge O Ba O O", "tags": "1111101001001000110101010100110100111100100110101001001000011110010110111121112112111211121211222122111121221212211111122222212121221122221222221111111111111111111111", "positions_angstrom": [[0.096, 3.617, 13.58], [6.266, 6.9, 11.257], [1.287, 8.664, 11.606], [8.603, 10.459, 13.413], [9.469, 4.467, 14.493], [1.683, 9.349, 5.771], [9.156, 6.886, 9.44], [3.358, 4.165, 8.366], [4.925, 0.256, 5.528], [8.388, 8.098, 10.199], [9.61, 0.079, 5.955], [5.833, 0.377, 7.995], [3.591, 1.484, 11.273], [0.012, 7.313, 8.647], [5.95, 8.423, 5.199], [5.747, 9.278, 8.265], [8.35, 2.793, 9.813], [4.793, 10.389, 13.579], [7.364, 8.308, 6.043], [5.154, 9.853, 12.067], [2.105, 6.207, 7.614], [0.337, 4.255, 12.15], [8.967, 1.576, 5.777], [10.005, 2.133, 13.318], [4.511, 8.769, 7.32], [5.408, 8.57, 9.655], [7.072, 8.589, 7.626], [4.584, 9.181, 5.725], [8.284, 1.791, 11.225], [2.314, 0.622, 11.747], [1.116, 0.447, 8.076], [8.724, 2.935, 19.439], [8.209, 4.13, 6.467], [3.106, 8.949, 5.048], [8.362, 7.825, 12.843], [4.91, 0.591, 11.056], [7.196, 3.825, 10.033], [4.182, 8.613, 11.719], [8.014, 2.541, 6.699], [8.266, 6.064, 8.367], [7.43, 8.032, 11.511], [0.682, 6.831, 7.242], [0.907, 7.991, 6.164], [10.256, 0.235, 11.46], [4.701, 7.379, 10.719], [1.533, 2.036, 8.061], [9.22, 1.063, 12.356], [8.243, 2.182, 8.271], [1.509, 5.051, 9.96], [2.145, 10.183, 7.083], [6.48, 2.259, 6.291], [1.183, 10.18, 11.065], [10.131, 0.107, 7.512], [10.202, 5.732, 6.586], [6.689, 9.425, 11.891], [7.892, 6.78, 5.874], [8.597, 5.654, 6.818], [3.987, 2.076, 7.101], [8.492, 9.428, 5.635], [9.601, 5.904, 10.643], [0.093, 4.632, 10.618], [3.83, 6.468, 9.619], [9.896, 3.389, 9.859], [5.31, 1.259, 6.732], [0.48, 10.253, 5.077], [3.401, 2.227, 9.878], [3.064, 2.584, 8.299], [1.37, 10.253, 9.492], [1.454, 6.553, 13.312], [2.675, 5.5, 8.934], [1.313, 8.19, 13.15], [8.93, 8.928, 13.921], [1.927, 5.188, 18.287], [3.806, 7.824, 19.523], [1.992, 9.266, 22.139], [9.353, 7.697, 17.882], [5.475, 1.206, 19.556], [2.741, 8.485, 13.905], [8.991, 9.266, 22.137], [3.654, 3.93, 18.712], [8.984, 6.602, 19.645], [3.743, 8.94, 23.951], [2.126, 10.129, 18.392], [3.656, 1.88, 18.64], [0.264, 10.441, 20.328], [1.988, 1.293, 21.937], [7.579, 8.673, 17.16], [3.724, 5.396, 20.274], [1.58, 7.704, 18.013], [5.492, 4.014, 22.137], [9.136, 5.116, 18.276], [8.992, 4.018, 22.14], [1.898, 6.586, 19.702], [5.533, 3.241, 19.618], [3.741, 1.247, 23.891], [0.24, 6.499, 23.902], [3.743, 10.378, 22.421], [4.028, 6.227, 12.044], [7.242, 6.498, 23.897], [1.993, 4.017, 22.136], [2.765, 1.556, 15.182], [7.187, 0.338, 20.274], [7.217, 4.448, 16.677], [7.217, 3.934, 18.645], [0.244, 3.688, 23.95], [0.147, 7.801, 20.132], [5.491, 7.793, 23.527], [0.241, 10.38, 22.422], [5.486, 5.603, 16.051], [7.24, 3.688, 23.952], [8.975, 10.142, 18.235], [0.241, 8.941, 23.95], [8.989, 1.294, 21.94], [3.655, 3.934, 16.581], [1.979, 1.296, 19.764], [7.227, 5.35, 20.228], [5.201, 9.998, 18.271], [9.04, 0.99, 19.729], [0.261, 3.809, 18.711], [8.991, 7.794, 23.528], [8.993, 6.545, 21.943], [3.743, 6.497, 23.899], [5.491, 2.542, 23.527], [5.489, 1.293, 21.941], [0.241, 1.247, 23.894], [0.252, 9.078, 18.633], [7.24, 8.939, 23.952], [1.53, 3.82, 14.322], [5.489, 6.541, 21.944], [6.255, 7.299, 16.483], [8.992, 2.542, 23.526], [1.991, 7.795, 23.531], [1.978, 3.268, 19.781], [7.11, 7.705, 19.197], [0.242, 5.132, 22.428], [5.493, 9.264, 22.135], [3.742, 5.131, 22.426], [7.242, 1.246, 23.898], [5.532, 6.625, 19.796], [7.242, 5.13, 22.425], [1.99, 6.545, 21.946], [1.992, 2.542, 23.523], [7.243, 10.38, 22.424], [3.741, 3.688, 23.951], [3.279, 6.797, 13.488], [8.599, 8.449, 15.415], [6.727, 1.409, 16.153], [0.28, 1.764, 18.759], [8.07, 2.241, 15.339], [3.934, 2.381, 12.637], [5.452, 2.116, 15.136], [6.575, 4.831, 14.349], [4.186, 1.416, 14.163], [0.214, 5.297, 20.279], [3.936, 6.103, 14.914], [5.806, 4.281, 11.865], [0.839, 3.405, 16.79], [7.888, 3.957, 15.101], [0.074, 8.778, 13.964], [2.251, 3.152, 15.801], [6.662, 1.954, 17.845], [3.687, 9.444, 18.865], [6.857, 10.232, 16.148], [0.438, 6.394, 16.054], [5.298, 5.371, 18.175], [3.755, 0.048, 20.342]]}, "structure_after_r2SCAN": {"cell_angstrom": [10.5, 10.5, 29.0], "elements": "Si O O O O Si Si O O O Si O Si O O Si Si O Si Si O O O O O O O Si O O Si O O O O O O O Si O Si Si O O Si O Si O O O O Si O O O O Si O O O Si O O Si O O Si O O Si Si Si O O O O Hf O O Hf Hf O O O O O Hf O O O O O Hf O O O Hf O O O O O O Hf O O Hf Hf Hf O O O O O Hf O O Hf Hf Hf O O Hf O O Hf O O O O Hf Hf O O Hf O Hf O Hf Hf O Hf Hf O Ge O Ge O O O O O Ge O O Ba O Ge O Ge O Ge O Ba O O", "tags": "1111101001001000110101010100110100111100100110101001001000011110010110111121112112111211121211222122111121221212211111122222212121221122221222221111111111111111111111", "positions_angstrom": [[-0.001, 3.502, 13.498], [6.241, 6.862, 11.223], [1.287, 8.595, 11.554], [8.559, 10.38, 13.348], [9.309, 4.278, 14.387], [1.683, 9.349, 5.771], [9.157, 6.882, 9.431], [3.358, 4.165, 8.366], [4.925, 0.256, 5.528], [8.369, 8.092, 10.165], [9.61, 0.079, 5.955], [5.833, 0.377, 7.995], [3.526, 1.434, 11.259], [0.012, 7.313, 8.647], [5.95, 8.423, 5.199], [5.747, 9.278, 8.265], [8.372, 2.789, 9.795], [4.769, 10.31, 13.534], [7.364, 8.308, 6.043], [5.122, 9.803, 12.018], [2.105, 6.207, 7.614], [0.275, 4.207, 12.116], [8.967, 1.576, 5.777], [10.009, 1.996, 13.232], [4.511, 8.769, 7.32], [5.404, 8.561, 9.647], [7.072, 8.589, 7.626], [4.584, 9.181, 5.725], [8.278, 1.748, 11.167], [2.246, 0.579, 11.736], [1.116, 0.447, 8.076], [8.559, 2.691, 19.32], [8.209, 4.13, 6.467], [3.106, 8.949, 5.048], [8.332, 7.76, 12.78], [4.847, 0.547, 11.024], [7.258, 3.859, 10.027], [4.14, 8.575, 11.678], [8.014, 2.541, 6.699], [8.266, 6.064, 8.367], [7.4, 7.998, 11.462], [0.682, 6.831, 7.242], [0.907, 7.991, 6.164], [10.192, 0.113, 11.371], [4.689, 7.359, 10.691], [1.533, 2.036, 8.061], [9.182, 0.96, 12.277], [8.243, 2.182, 8.271], [1.518, 5.049, 9.972], [2.145, 10.183, 7.083], [6.48, 2.259, 6.291], [1.152, 10.111, 11.027], [10.131, 0.107, 7.512], [10.202, 5.732, 6.586], [6.659, 9.39, 11.848], [7.892, 6.78, 5.874], [8.597, 5.654, 6.818], [3.987, 2.076, 7.101], [8.492, 9.428, 5.635], [9.606, 5.902, 10.63], [0.086, 4.625, 10.591], [3.837, 6.454, 9.594], [9.92, 3.375, 9.818], [5.31, 1.259, 6.732], [0.48, 10.253, 5.077], [3.376, 2.231, 9.888], [3.064, 2.584, 8.299], [1.394, 10.223, 9.467], [1.371, 6.484, 13.229], [2.675, 5.5, 8.934], [1.277, 8.128, 13.1], [8.904, 8.856, 13.851], [1.72, 4.918, 18.104], [3.623, 7.564, 19.329], [1.777, 8.993, 21.948], [9.173, 7.417, 17.724], [5.284, 0.928, 19.38], [2.704, 8.379, 13.871], [8.775, 8.993, 21.947], [3.473, 3.658, 18.54], [8.794, 6.33, 19.463], [3.527, 8.666, 23.761], [1.929, 9.864, 18.201], [3.47, 1.609, 18.47], [0.042, 10.164, 20.14], [1.772, 1.02, 21.747], [7.425, 8.44, 16.986], [3.527, 5.131, 20.089], [1.402, 7.442, 17.853], [5.276, 3.741, 21.947], [8.954, 4.845, 18.102], [8.777, 3.745, 21.95], [1.712, 6.309, 19.522], [5.353, 2.962, 19.421], [3.526, 0.974, 23.701], [0.025, 6.226, 23.711], [3.528, 10.106, 22.23], [3.999, 6.195, 12.006], [7.026, 6.225, 23.706], [1.777, 3.744, 21.945], [2.596, 1.345, 15.033], [6.979, 0.042, 20.103], [7.043, 4.157, 16.524], [7.057, 3.656, 18.487], [0.029, 3.415, 23.76], [-0.044, 7.536, 19.959], [5.276, 7.52, 23.337], [0.025, 10.108, 22.231], [5.35, 5.353, 15.895], [7.025, 3.415, 23.762], [8.776, 9.878, 18.05], [0.025, 8.668, 23.76], [8.774, 1.021, 21.75], [3.468, 3.688, 16.453], [1.778, 1.022, 19.578], [7.027, 5.082, 20.052], [5.013, 9.74, 18.065], [8.823, 0.727, 19.545], [0.06, 3.529, 18.542], [8.775, 7.521, 23.337], [8.777, 6.272, 21.753], [3.527, 6.224, 23.709], [5.275, 2.269, 23.336], [5.274, 1.02, 21.75], [0.026, 0.974, 23.703], [0.049, 8.807, 18.454], [7.024, 8.666, 23.761], [1.412, 3.74, 14.27], [5.274, 6.268, 21.753], [6.182, 7.025, 16.263], [8.776, 2.269, 23.336], [1.775, 7.522, 23.34], [1.793, 2.988, 19.595], [6.924, 7.438, 19.02], [0.026, 4.86, 22.238], [5.277, 8.991, 21.945], [3.527, 4.858, 22.235], [7.027, 0.973, 23.707], [5.345, 6.366, 19.612], [7.027, 4.856, 22.235], [1.775, 6.272, 21.756], [1.776, 2.269, 23.333], [7.027, 10.107, 22.233], [3.526, 3.415, 23.76], [3.194, 6.69, 13.436], [8.578, 8.33, 15.33], [6.626, 1.158, 16.024], [0.075, 1.486, 18.602], [7.954, 1.999, 15.187], [3.873, 2.313, 12.629], [5.3, 1.975, 15.172], [6.423, 4.59, 14.184], [4.09, 1.296, 14.116], [0.022, 5.025, 20.102], [3.761, 5.9, 14.847], [5.646, 4.213, 11.671], [0.646, 3.069, 16.648], [7.728, 3.711, 14.944], [0.046, 8.753, 13.893], [2.076, 2.914, 15.684], [6.618, 1.639, 17.739], [3.495, 9.18, 18.648], [6.676, 9.977, 15.947], [0.332, 6.148, 15.89], [5.119, 5.128, 17.992], [3.557, -0.244, 20.147]]}, "run_times": ["melt and quench of 2 cells with the learned potential PET-MAD, 64 runs (166 atoms): 2,185 to 6,612 s each on 4 vCPUs (AMD EPYC, Intel Xeon).", "r²SCAN relaxation, 128 runs (166 atoms): 106 to 1,053 s each on 16 vCPUs (AMD EPYC, Intel Xeon).", "HSE06 single point, 4 runs (166 atoms): 388 to 528 s each on 16 vCPUs (AMD EPYC)."]}